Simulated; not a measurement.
{"formula": "KGa3Cl8", "space_group": "C2/m", "property": "electric field gradients and quadrupole couplings", "method": {"name": "r²SCAN+rVV10", "program": "dft", "known_error": "In our tests on 74 crystals, 83 quadrupole couplings of various elements lay typically 10% from the measured ones, and within 25% four times in five, though small ones can be far off."}, "notes": ["The gradients are for atoms at rest. Vzz is the tensor's principal value of largest size. A coupling is the size of eQVzz/h, for the isotope's tabulated quadrupole moment Q (Stone, IAEA, INDC(NDS)-0833, 2021). A site's number counts its element's sites in the structure's order.", "The remaining notes are on the crystal's structure and ground state.", "The gap of a halide in r²SCAN+rVV10 is typically 25 to 35% too narrow, by our tests."], "caution": "The crystal's structure or ground state is in some doubt; see the notes after the results.", "values": {"sites": {"K": {"Vzz_1e21_V_per_m2": -1.82, "asymmetry": 0.56, "isotope": "39K", "quadrupole_coupling_size_MHz": 2.66, "highest_NQR_line_MHz": 1.4}, "Ga1": {"Vzz_1e21_V_per_m2": -1.86, "asymmetry": 0.47, "isotope": "69Ga", "quadrupole_coupling_size_MHz": 7.68, "highest_NQR_line_MHz": 3.98}, "Ga2": {"Vzz_1e21_V_per_m2": -2.06, "asymmetry": 0.45, "isotope": "69Ga", "quadrupole_coupling_size_MHz": 8.51, "highest_NQR_line_MHz": 4.39}, "Cl1": {"Vzz_1e21_V_per_m2": 18.4, "asymmetry": 0.13, "Vzz_axis": "towards a neighbouring Ga", "isotope": "35Cl", "quadrupole_coupling_size_MHz": 36.3, "highest_NQR_line_MHz": 18.2}, "Cl2": {"Vzz_1e21_V_per_m2": 18.0, "asymmetry": 0.01, "Vzz_axis": "towards a neighbouring Ga", "isotope": "35Cl", "quadrupole_coupling_size_MHz": 35.6, "highest_NQR_line_MHz": 17.8}, "Cl3": {"Vzz_1e21_V_per_m2": 15.6, "asymmetry": 0.13, "Vzz_axis": "towards a neighbouring Ga", "isotope": "35Cl", "quadrupole_coupling_size_MHz": 30.8, "highest_NQR_line_MHz": 15.5}}}, "structure": {"cell": {"a": 9.857, "b": 7.133, "c": 9.919, "beta": 91.59}, "sites": [["K", "2a", 0, 0, 0], ["Ga", "2c", 0, 0, 0.5], ["Ga", "4i", 0.4263, 0, 0.7437], ["Cl", "4i", 0.3078, 0, 0.5556], ["Cl", "4i", 0.3187, 0, 0.9328], ["Cl", "8j", 0.0556, 0.2497, 0.7448]], "relaxed_in": "r²SCAN+rVV10", "starting_structure": "a calculated one from the Alexandria database"}, "ground_state": {"method": "r²SCAN+rVV10", "program": "dft", "energy_above_hull_meV_per_atom": 45, "magnetic_order": "none"}, "notes_on_the_results": {"notes": ["By Löwdin's projections, Cl1's p orbital along the axis of Vzz holds 1.60 electrons, and the two across it 1.90 each on average; Cl2's p orbital along the axis of Vzz holds 1.63 electrons, and the two across it 1.92 each on average; Cl3's p orbital along the axis of Vzz holds 1.63 electrons, and the two across it 1.90 each on average. These counts move charge from anions to cations, so they compare only between sites with like neighbours, and to about 0.03 electron. In our tests such counts followed large changes of a gradient, but not always those of about 10%.", "The remaining notes are on the crystal's structure and ground state.", "The crystal's relaxation moved far from the starting structure."]}, "run_times": {"this_property": ["r²SCAN+rVV10 single point with electric field gradients (12 atoms, 108 k-points): 7 s on 16 vCPUs (Intel Xeon).", "r²SCAN+rVV10 single point (12 atoms, 108 k-points): 20 s on 16 vCPUs (Intel Xeon).", "Together these used 7.2 vCPU-minutes."]}}